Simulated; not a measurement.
{"formula": "Ca5Cu6O12", "space_group": "P2/c", "property": "magnetic ground state among collinear orders", "method": {"name": "r²SCAN", "program": "dft", "known_error": "On insulators without a U in our tests, it told rightly whether a magnet has a net moment or is an antiferromagnet in 124 of 135, missed measured ordered moments by 0.4 μB on average, and gave an order to 9 of 22 that really have none."}, "notes": ["The moments are spins alone, and a site's is that within a sphere whose radius is about 0.4 of its atom's shortest bond.", "A label such as Cu1 counts that element's sites, in the structure's order."], "caution": "Some of these results are doubtful; see the notes after them.", "values": {"magnetic_order": "antiferromagnetic", "kind_of_order_is_decided_in_this_method": true, "net_moment_μB_per_formula_unit": 0.0, "site_moments_μB": {"Cu1": [0.62, -0.62], "Cu2": [0.06, -0.06], "Cu3": [0.61, -0.61], "Cu4": [0.35, -0.35], "O1": [0.11, -0.11], "O2": [0.15, -0.15], "O3": [0.09, -0.09], "O4": [0.11, -0.11], "O5": [0.08, -0.08], "O6": [0.09, -0.09]}, "list_of_orders": [{"order": "the ground state's order (spins opposed in none of the Cu3–Cu3 pairs at 2.78 Å, none of the Cu1–Cu4 pairs at 2.79 Å, all of the Cu1–Cu3 pairs at 3.39 Å and all of the Cu3–Cu3 pairs at 5.37 Å)", "energy_meV_per_magnetic_atom": -5.5}, {"order": "spins opposed in none of the Cu3–Cu3 pairs at 2.78 Å, none of the Cu1–Cu4 pairs at 2.79 Å, none of the Cu1–Cu3 pairs at 3.39 Å and all of the Cu3–Cu3 pairs at 5.37 Å", "energy_meV_per_magnetic_atom": -5.4}, {"order": "spins opposed in none of the Cu3–Cu3 pairs at 2.78 Å, none of the Cu1–Cu4 pairs at 2.79 Å, all of the Cu1–Cu3 pairs at 3.39 Å and none of the Cu3–Cu3 pairs at 5.37 Å", "energy_meV_per_magnetic_atom": -1.3}, {"order": "spins opposed in all of the Cu3–Cu3 pairs at 2.78 Å, none of the Cu1–Cu4 pairs at 2.79 Å, none of the Cu1–Cu3 pairs at 3.39 Å and none of the Cu3–Cu3 pairs at 5.37 Å", "energy_meV_per_magnetic_atom": -1.1}, {"order": "parallel spins", "energy_meV_per_magnetic_atom": 0}]}, "structure": {"cell": {"a": 5.436, "b": 6.353, "c": 16.8, "beta": 104.79}, "sites": [["Ca", "2e", 0, 0.2598, 0.25], ["Ca", "4g", 0.005, 0.2505, 0.452], ["Ca", "4g", 0.0122, 0.2444, 0.8545], ["Cu", "2b", 0.5, 0.5, 0], ["Cu", "2f", 0.5, 0.0177, 0.25], ["Cu", "4g", 0.4931, 0.0124, 0.082], ["Cu", "4g", 0.4941, 0.4831, 0.6656], ["O", "4g", 0.2486, 0.4408, 0.5649], ["O", "4g", 0.2512, 0.0612, 0.977], ["O", "4g", 0.2527, 0.0493, 0.1526], ["O", "4g", 0.2636, 0.4568, 0.3928], ["O", "4g", 0.2641, 0.4699, 0.7322], ["O", "4g", 0.2702, 0.0042, 0.8116]], "relaxed_in": "r²SCAN", "starting_structure": "a calculated one from the Materials Project"}, "ground_state": {"method": "r²SCAN", "program": "dft", "energy_above_hull_meV_per_atom": 14}, "notes_on_the_results": {"notes": ["By their coarse meshes of k-points, the list's energies can be several meV off.", "Spins are parallel out to 2.82 Å, and opposed in all of the Cu1–Cu3 pairs at 3.39 Å and in all of the Cu3–Cu4 pairs at 3.45 Å. The spins form alternating (120) layers, 2.7 Å apart.", "This is the lowest state found from 14 collinear starts. The list's distances and energies, per magnetic atom, are from rougher runs with fewer k-points, on the structure relaxed from parallel spins. With the full k-points, and relaxed only where that promised a gain, this state lies 5.6 meV per magnetic atom below parallel spins. The list leaves out further states, from +2.9 up. The atoms that count as magnetic here are 5/6 of the Cu.", "Without a U, the gap in r²SCAN of a compound with moments on an open d shell can be several times too narrow."]}}